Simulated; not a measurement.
{"formula": "Sr3Ag4Ge4", "space_group": "Immm", "property": "relaxed structure and formation energy", "method": {"name": "r²SCAN", "program": "dft", "known_error": "On alloys and other crystals with few anions or none in our tests, it missed measured formation enthalpies by 0.05 eV per atom and volumes by 1.5% on average. Its competing phases and elements may have used any of our builds. Put on one zero, their energies agreed within 0.13 meV per atom in nine of ten, but about one magnetic run in fifty ended in another state."}, "notes": ["A learned potential took the relaxation's first steps, and DFT finished it. No distortion of lower symmetry was looked for, except any that an order of spins or orbitals brings, so the crystal may be unstable against one.", "The hull is built from a list of measured and predicted phases of these elements, in the same method. Most of those were relaxed by a learned potential and then loosely by DFT, which in a few left the potential's cell as it was.", "In our tests the cohesive energies of 22 transition metals missed by 0.4 eV per atom on average, and a compound carries its elements' errors in proportion.", "The states at the Fermi level are averaged over about 0.1 eV.", "A label such as Sr1 counts that element's sites, in the structure's order.", "The formation energy is relative to fcc Sr (ferromagnetic in r²SCAN, unlike the real metal; the moments lower that metal by about 8 meV per Sr atom), fcc Ag and diamond Ge.", "Our list of phases has no other structure of this formula, so none was compared."], "values": {"formation_energy_eV_per_atom": -0.421, "energy_above_hull_meV_per_atom": 49, "cohesive_energy_eV_per_atom": 3.36, "band_gap_eV": 0.0, "states_at_fermi_level_per_eV_per_atom": 0.39, "unenhanced_sommerfeld_coefficient_mJ_per_K2_per_mol_of_atoms": 0.92, "density_g_per_cm3": 6.23, "volume_Å3_per_atom": 23.85, "magnetic_order": "none", "dimensions_of_bonding": 3, "is_polar": false, "nearest_neighbours_Å": {"Ge–Ge": 2.45, "Ag–Ge": 2.58, "Sr–Ag": 3.36, "Sr–Ge": 3.38}, "neighbours": {"Sr1": "4 Ag at 3.36 Å and 8 Ge at 3.39 Å", "Sr2": "6 Ge (4 at 3.38 and 2 at 3.49 Å) and 8 Ag (2 at 3.44, 4 at 3.46 and 2 at 3.47 Å) [1 more Ge at 4.08 Å]", "Ag1": "4 Ge at 2.67 Å, 4 Ag at 3.17 Å and 4 Sr (2 at 3.44 and 2 at 3.47 Å)", "Ag2": "3 Ge (1 at 2.58 and 2 at 2.59 Å) and 6 Sr (2 at 3.36 and 4 at 3.46 Å)", "Ge1": "1 Ge at 2.45 Å, 2 Ag at 2.59 Å and 6 Sr (4 at 3.39 and 2 at 3.49 Å)", "Ge2": "5 Ag (1 at 2.58 and 4 at 2.67 Å) and 4 Sr at 3.38 Å"}, "lowest_mixture_of_other_formulas": [{"formula": "Sr2AgGe3", "space_group": "Fmmm", "share_of_atoms": 0.727, "formation_energy_eV_per_atom": -0.6, "structure_is_from": "OQMD"}, {"formula": "SrAg5", "space_group": "P6/mmm", "share_of_atoms": 0.182, "formation_energy_eV_per_atom": -0.181, "structure_is_from": "the Materials Project"}, {"formula": "Ag", "share_of_atoms": 0.091}], "energy_above_that_mixture_meV_per_atom": 49}, "structure": {"cell": {"a": 4.459, "b": 4.496, "c": 26.175}, "sites": [["Sr", "2a", 0, 0, 0], ["Sr", "4j", 0.5, 0, 0.3505], ["Ag", "4i", 0, 0, 0.2505], ["Ag", "4j", 0.5, 0, 0.096], ["Ge", "4i", 0, 0, 0.4532], ["Ge", "4j", 0.5, 0, 0.1946]], "relaxed_in": "r²SCAN", "before_relaxation": {"source": "a calculated one from the Open Quantum Materials Database", "space_group": "Immm", "cell": {"a": 4.552, "b": 4.585, "c": 26.088}, "sites": [["Sr", "2a", 0, 0, 0], ["Sr", "4j", 0.5, 0, 0.3509], ["Ag", "4i", 0, 0, 0.25], ["Ag", "4j", 0.5, 0, 0.0958], ["Ge", "4i", 0, 0, 0.452], ["Ge", "4j", 0.5, 0, 0.1957]]}}, "notes_on_the_results": {"notes": ["The relaxed crystal is itself among the listed phases, one from OQMD.", "No lower state came from starting with parallel spins."]}, "run_times": {"relaxation_and_ground_state": ["The learned potential PET-MAD, first guess at the structure, which DFT may not use (11 atoms): 18 s on 4 vCPUs (AMD EPYC).", "r²SCAN single point, 4 runs (11 atoms): from 14 s (120 k-points, light settings) to 24 s (120 k-points, spin-polarised, light settings) on 4 vCPUs (AMD EPYC), summing to 75 s.", "r²SCAN single point (11 atoms, 432 k-points): 11 s on 16 vCPUs (AMD EPYC).", "r²SCAN relaxation, 2 runs (11 atoms): 12 s (144 k-points, 5 steps) and 19 s (432 k-points, 4 steps) on 16 vCPUs (AMD EPYC).", "r²SCAN single point with band energies (11 atoms, 200 k-points, bands at 171 k-points): 19 s on 16 vCPUs (AMD EPYC).", "Together these used 22 vCPU-minutes."]}}